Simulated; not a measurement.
{"formula": "Tl2AlF5", "space_group": "Cmcm", "property": "Seebeck coefficient against doping and temperature", "of": {"carriers": "holes"}, "method": {"name": "Boltzmann equation at a constant relaxation time, on r²SCAN's bands with spin–orbit coupling", "program": "The DFT code and BoltzTraP2 26.3.1", "known_error": "In our only tests with gaps over 1 eV in r²SCAN, on three oxides and TiCoSb, whose gaps reach 2.2 eV, it fell short of all 14 measured coefficients, typically by a third."}, "notes": ["BoltzTraP2 interpolated the bands from 135 k-points that symmetry leaves distinct, and misses further points near the edges by about 1 meV.", "Each mass is that of one parabolic band with as many holes and the same conductivity or Seebeck coefficient.", "The values without an axis are for grains of all orientations side by side.", "While one sign of carrier conducts, the coefficient depends on how the relaxation time changes with energy, and not on its length. The second set of values has scattering in proportion to the density of states, which in doped crystals missed measurements by more, nearly always falling short, and sometimes had the wrong sign.", "Doping only moves the Fermi level in the static crystal's bands, which is crude at 10²¹ per cm³. Phonon drag and polarons are left out, and whether the crystal can be so doped or so heated isn't calculated.", "The remaining notes are on the crystal's structure and ground state.", "Without spin–orbit coupling, the gap in r²SCAN of a halide of Tl or Pb is typically about 10% too narrow.", "With spin–orbit coupling a gap in r²SCAN is usually too narrow, so it needn't be nearer the real one than the gap without."], "caution": "Some of these results are doubtful; see the notes after them.", "values": {"net_doping_per_cm3": [1e+18, 1e+19, 1e+20, 1e+21], "seebeck_coefficient_microvolt_per_K": {"300 K": [530, 334, 153, 47], "600 K": [632, 434, 244, 101], "900 K": [709, 511, 317, 153]}, "seebeck_coefficient_with_scattering_by_density_of_states_microvolt_per_K": {"300 K": [473, 278, 105, -11], "600 K": [564, 367, 176, 17], "900 K": [629, 431, 236, 62]}, "seebeck_coefficient_by_axis_microvolt_per_K": {"a": {"300 K": [534, 337, 157, 54], "600 K": [641, 444, 254, 117], "900 K": [732, 534, 341, 184]}, "b": {"300 K": [534, 337, 157, 54], "600 K": [641, 444, 254, 116], "900 K": [732, 534, 341, 183]}, "c": {"300 K": [529, 332, 152, 43], "600 K": [628, 430, 239, 93], "900 K": [698, 500, 305, 136]}}, "conductivity_over_relaxation_time_1e18_per_ohm_m_s": {"300 K": [0.027, 0.26, 2.5, 18], "600 K": [0.022, 0.21, 2.0, 14], "900 K": [0.015, 0.15, 1.5, 11]}, "conductivity_over_relaxation_time_by_axis_1e18_per_ohm_m_s": {"a": {"300 K": [0.011, 0.11, 1.1, 8.4], "600 K": [0.0096, 0.096, 0.93, 6.9], "900 K": [0.0073, 0.072, 0.7, 5.7]}, "b": {"300 K": [0.011, 0.11, 1.1, 8.6], "600 K": [0.0098, 0.097, 0.94, 7.0], "900 K": [0.0074, 0.073, 0.71, 5.8]}, "c": {"300 K": [0.057, 0.57, 5.3, 36], "600 K": [0.045, 0.45, 4.3, 28], "900 K": [0.031, 0.31, 2.9, 21]}}, "fermi_level_below_the_valence_band_top_eV": {"300 K": [-0.1, -0.03, 0.04, 0.21], "600 K": [-0.25, -0.13, 0.0, 0.17], "900 K": [-0.45, -0.27, -0.09, 0.12]}, "conductivity_mass_in_electron_masses": {"300 K": [1.1, 1.1, 1.1, 1.6], "600 K": [1.3, 1.3, 1.4, 2.0], "900 K": [1.9, 1.9, 1.9, 2.6]}, "seebeck_mass_in_electron_masses": {"300 K": [1.3, 1.3, 1.4, 1.6], "600 K": [1.5, 1.5, 1.5, 1.8], "900 K": [1.8, 1.8, 1.8, 2.1]}, "highest_power_factor_over_relaxation_time_1e10_W_per_m_K2_s": {"300 K": 5.9, "600 K": 15, "900 K": 25}, "doping_at_that_power_factor_per_cm3": {"300 K": 1e+20, "600 K": 4e+20, "900 K": 1e+21}, "seebeck_coefficient_at_that_power_factor_microvolt_per_K": {"300 K": 138, "600 K": 145, "900 K": 153}, "gap_of_these_bands_eV": 4.11}, "structure": {"cell": {"a": 8.831, "b": 8.832, "c": 7.456}, "sites": [["Tl", "8g", 0.2494, 0.2521, 0.25], ["Al", "4a", 0, 0, 0], ["F", "4c", 0, 0.0043, 0.25], ["F", "8e", 0.203, 0, 0], ["F", "8f", 0, 0.203, 0.5049]], "relaxed_in": "r²SCAN", "starting_structure": "a calculated one from the Materials Project"}, "ground_state": {"method": "r²SCAN", "program": "dft", "energy_above_hull_meV_per_atom": 12, "magnetic_order": "none"}, "notes_on_the_results": {"notes": ["The bands have a gap of 4.11 eV, against a gap of 4.25 eV without spin–orbit coupling.", "Within 0.3 eV of their top, the valence bands have maxima at Γ (one valley) and at Γ (one valley, 0.25 eV lower).", "The highest power factor is sought among the dopings of 10¹⁷ to 10²¹ per cm³ that give the coefficient the carriers' own sign, and leave the Fermi level within 0.5 eV of the gap. At 900 K it is still rising at one of those limits.", "The remaining notes are on the crystal's structure and ground state.", "The crystal's structure is within 0.1 Å of space group P4/mmm."]}, "run_times": {"this_property": ["r²SCAN+SOC single point with band energies, 3 runs (16 atoms, 32 k-points): from 14 s (bands at 34 k-points) to 47 s (bands at 97 k-points) on 16 vCPUs, summing to 76 s.", "BoltzTraP2, band interpolation and Boltzmann transport (16 atoms, 8 bands, 135 irreducible k-points): 3 s on 4 vCPUs (Intel Xeon).", "BoltzTraP2, band interpolation and search for valleys (16 atoms, 8 bands, 135 irreducible k-points): 2 s on 4 vCPUs (Intel Xeon).", "Together these used 21 vCPU-minutes."]}}